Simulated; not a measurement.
{"formula": "HfPoSe4", "space_group": "P2/m", "property": "spin–orbit splittings at the band edges", "method": {"name": "r²SCAN with spin–orbit coupling", "program": "dft", "known_error": "In our tests on 11 semiconductors with no atom heavier than tellurium, r²SCAN's split-off energies were typically 5% under the measured ones (in Carrier and Wei, arXiv:cond-mat/0403409), while its gaps are usually too narrow, and its spin splittings have had only one test against measurement (Sakano et al., arXiv:1205.3005)."}, "notes": ["The bands, and so the gap, were made self-consistent with spin–orbit coupling, with no atom moved.", "The crystal has an inversion, which with time reversal keeps every level twofold, so no band's spins are split.", "Coordinates of k are in the reciprocal axes of the conventional cell.", "The remaining notes are on the crystal's structure and ground state.", "Nearly all the compounds of Po from which the hull is built are copies of like elements' compounds, so a missing competing phase is likelier than usual.", "Without spin–orbit coupling, the gap in r²SCAN+rVV10 of a compound of Pb, Bi or Po can be far wider than the real one, as it is in PbTe and Bi₂Te₃.", "With spin–orbit coupling a gap in r²SCAN+rVV10 is usually too narrow, so it needn't be nearer the real one than the gap without."], "structure": {"cell": {"a": 6.201, "b": 3.884, "c": 6.878, "beta": 90.76}, "sites": [["Hf", "1a", 0, 0, 0], ["Po", "1f", 0, 0.5, 0.5], ["Se", "2m", 0.2621, 0, 0.3141], ["Se", "2n", 0.2506, 0.5, 0.8501]], "relaxed_in": "r²SCAN+rVV10", "starting_structure": "a guess, made by putting other elements into another crystal's structure, with its cell estimated from like compounds, by learned potentials and a fit to DFT's volumes"}, "values": {"r²SCAN_gap_without_the_coupling_eV": 1.4, "r²SCAN_gap_with_the_coupling_eV": 0.75, "valence_top_at": "zone-boundary point k = (0, 0, 0.5)", "conduction_bottom_at": "zone-boundary point k = (0, 0, 0.5)", "valence_spin_splitting_meV": 0, "valence_spin_splitting_coefficient_α_eV_Å": 0, "conduction_spin_splitting_meV": 0, "conduction_spin_splitting_coefficient_α_eV_Å": 0}, "ground_state": {"method": "r²SCAN+rVV10", "program": "dft", "energy_above_hull_meV_per_atom": 0, "magnetic_order": "none"}, "notes_on_the_results": {"notes": ["Without the coupling, the valence edge at the zone-boundary point k = (0, 0, 0.5) has three levels within 322 meV. With it, the second pair of levels there lies 263 meV lower than the first, and the third 558 meV lower. The closest fit to one threefold level has a split-off energy of 362 meV. That doesn't count as a value, since levels so far apart may be unrelated, and fit by chance.", "Without the coupling, the conduction edge isn't a threefold level that lies clear of the other bands, so it gets no split-off energy."]}, "run_times": {"this_property": ["r²SCAN single point, 2 runs (6 atoms): 12 s (60 k-points) and 16 s (216 k-points) on 4 vCPUs (Intel Xeon).", "r²SCAN single point with band energies, 2 runs (6 atoms, 60 k-points): 14 s (bands at 30 k-points) and 26 s (bands at 119 k-points) on 4 vCPUs (Intel Xeon).", "r²SCAN+SOC single point with band energies (6 atoms, 60 k-points, with a search for the band edges over many further k-points): 3.0 min on 16 vCPUs (Intel Xeon).", "Together these used 53 vCPU-minutes."]}}